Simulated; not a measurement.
{"material": "amorphous Y₅₄Si₂₇Ti₁₂Hf₇ oxide", "nominal_atomic_percent": {"Hf": 2.56, "O": 63.37, "Si": 9.89, "Ti": 4.4, "Y": 19.78}, "how_its_cells_were_made": "The learned potential PET-MAD-S 1.6 cooled 6 melts of about 101 atoms (starting temperature 3700 to 4400 K) at 81 to 96 K/ps, with its pressure corrected to DFT's, to 45% of their starting temperature, and then to 300 K in a few ps. VASP, in r²SCAN+rVV10 without spin, then relaxed each glass's atoms and volume at 0 K. Springs kept the hot anions from pairing. So fast a quench leaves more disorder than a real glass has, and the composition may really crystallise or unmix.", "cell": "Number 1 of 6. One cell's values scatter about the glass's.", "atoms_in_the_cell": {"Hf": 3, "O": 64, "Si": 10, "Ti": 4, "Y": 20}, "structure": {"method": "A learned potential's quench, last relaxed in r²SCAN+rVV10 by our DFT code.", "cubic_cell_side_angstrom": 11.179, "positions_angstrom": {"Hf": [[1.59, 3.17, 9.79], [6.7, 5.41, 4.61], [3.07, 8.65, 0.75]], "O": [[6.03, 0.86, 8.39], [2.67, 8.5, 7.21], [0.55, 6.93, 8.19], [1.76, 7.27, 1.35], [3.81, 8.02, 2.74], [7.07, 3.67, 3.68], [3.96, 10.2, 8.72], [9.96, 10.47, 0.14], [7.49, 1.56, 6.14], [3.78, 10.38, 1.37], [3.21, 3.79, 5.42], [3.19, 0.66, 5.35], [9.14, 5.41, 8.83], [10.44, 8.61, 2.11], [9.65, 3.67, 2.74], [9.2, 5.83, 0.43], [8.56, 3.5, 10.77], [1.24, 9.88, 8.93], [2.07, 5.41, 9.98], [3.07, 5.78, 7.65], [2.95, 8.11, 9.9], [8.64, 8.78, 4.61], [0.14, 5.62, 2.63], [0.29, 1.37, 1.27], [3.0, 2.94, 8.28], [6.34, 7.32, 5.17], [10.52, 9.6, 6.27], [7.25, 3.15, 8.17], [1.35, 0.64, 7.24], [2.51, 4.07, 3.09], [6.66, 6.41, 2.39], [3.69, 1.52, 2.84], [5.04, 2.47, 6.7], [0.2, 3.83, 0.05], [7.32, 9.91, 6.72], [1.27, 9.83, 0.69], [6.19, 3.08, 0.93], [1.87, 9.71, 3.92], [5.37, 5.2, 6.25], [5.57, 7.4, 8.23], [7.95, 0.7, 10.74], [2.63, 6.35, 4.76], [10.82, 7.2, 5.03], [6.37, 9.66, 3.45], [4.94, 7.77, 0.4], [7.67, 9.42, 0.86], [5.08, 4.44, 8.81], [0.75, 4.41, 8.05], [4.7, 5.22, 3.59], [10.01, 1.06, 5.29], [10.79, 8.09, 10.72], [9.2, 7.54, 7.02], [0.03, 1.99, 9.18], [8.08, 4.85, 6.03], [10.52, 4.42, 4.96], [8.18, 9.54, 9.44], [6.96, 5.46, 10.24], [2.75, 2.81, 0.32], [10.32, 11.02, 8.64], [1.18, 1.85, 3.98], [8.73, 5.99, 3.52], [4.28, 5.41, 0.86], [2.03, 0.92, 9.75], [4.85, 9.43, 5.65]], "Si": [[2.69, 9.15, 8.65], [3.22, 4.96, 4.27], [10.09, 5.13, 3.56], [10.94, 9.24, 0.69], [0.73, 0.41, 8.74], [8.34, 10.28, 10.89], [6.48, 2.02, 7.29], [9.77, 8.27, 5.66], [8.55, 5.12, 10.3], [1.61, 5.74, 8.43]], "Ti": [[4.12, 4.1, 7.32], [6.61, 9.13, 5.14], [4.91, 6.73, 1.94], [2.88, 2.14, 4.36]], "Y": [[7.73, 4.45, 1.71], [4.28, 3.44, 1.73], [0.64, 3.24, 2.21], [2.29, 0.66, 0.81], [4.19, 7.34, 6.28], [8.81, 2.83, 4.84], [8.19, 8.2, 2.51], [0.81, 11.15, 5.21], [1.25, 7.67, 3.47], [10.29, 5.55, 6.88], [10.41, 8.72, 8.65], [6.67, 2.43, 10.17], [3.55, 0.91, 7.6], [4.43, 6.27, 9.96], [9.02, 0.07, 6.87], [10.0, 1.76, 10.94], [6.15, 9.54, 8.46], [4.06, 10.24, 3.62], [0.28, 6.09, 0.31], [6.95, 5.5, 7.91]]}}, "density": {"method": "The volume that VASP's r²SCAN+rVV10 gave after the learned potential's quench.", "known_error": "It was 4% from the measured density (root mean square) in 45 oxide glasses and dense films.", "g_per_cm3": 4.53}, "thermal_conductivity": {"method": "Calculated by the harmonic theory of Allen and Feldman, in r²SCAN+rVV10 without spin, by our plane-wave PAW DFT code. That relaxed the cell's atoms again at its volume, to 0.003 eV/Å, and found its force constants by perturbation theory, at 500 eV and Γ. They were interpolated to 4×4×4 wavevectors, with the long-ranged forces of the Born charges. A mode's diffusivity sums its couplings to the others by the heat flux, and we gave that sum's delta function a Gaussian's standard deviation of 1.1 meV, which is four spacings of the lower half of the modes. The modes have Bose–Einstein statistics, and the structure is frozen at every temperature. Anharmonicity, the long free paths of sound waves, any electrons' heat and a film's interfaces are left out.", "known_error": "It usually reads low, and it failed its check on films. For about 55 bulk oxide glasses at room temperature, it gave a median 0.8 of the measured value, and 0.65 to 1.1 for eight in ten. About a quarter of those were measured as diffusivities, which we multiplied by our own heat capacities. For 19 oxide and nitride films the median was 0.8 too, but that range was 0.5 to 1.6, and it predicted the changes between one laboratory's films no better than assuming none. In–Zn and In–Ga–Zn oxides read 0.45 to 0.75, and no oxide of Hf or Zr could be checked. Other temperatures are nearly unchecked, and the cold values can be much lower still, as Si₃N₄'s was at 100 K.", "at_300_k_w_per_m_k": 0.692, "along_x_y_and_z_at_300_k_w_per_m_k": [0.654, 0.723, 0.699], "by_temperature_w_per_m_k": {"100 K": 0.37, "150 K": 0.499, "200 K": 0.587, "250 K": 0.648, "300 K": 0.692, "400 K": 0.746, "500 K": 0.777, "600 K": 0.796}}, "dielectric_response": {"method": "Perturbation theory in r²SCAN+rVV10 by our DFT code, on a shifted 2×2×2 mesh, with the ions' part from the harmonic modes at Γ. One soft mode can dominate that part in a cell.", "known_error": "These weren't themselves checked against measurements. In 356 oxide cells both constants were a median 2% above those of a method in VASP, whose static constant erred by about 25% against measured oxides. That one was 1.6 to 1.8 times too high for five of nine films with much La or Zr, and only 0.4 to 0.6 of the four highest measured constants, those of Nb₂O₅, SrTa₂O₆, LaLuO₃ and a bismuth borate.", "electronic_dielectric_constant": 3.42, "static_dielectric_constant": 12.7, "mean_born_charges_e": {"Hf": 4.67, "O": -2.13, "Si": 3.2, "Ti": 4.06, "Y": 3.7}}, "run_times": ["r²SCAN+rVV10 relaxation, perturbation theory with a field and Allen–Feldman sums in our DFT code (101 atoms): 543 s on 16 vCPUs (AMD EPYC)."]}